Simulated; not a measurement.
{"material": "amorphous SiO₂/largely crystalline HfO₂ with an oxide layer of Sm, at 3.6×10¹⁴ cations/cm²", "family": "thinner and thicker dipole layers between amorphous silica and largely crystalline hafnia", "design": {"dopant": "Sm", "codopant": null, "share": 50, "cations": 4}, "added_cations_1e14_per_cm2": {"Sm": 3.63}, "method": "Learned potentials made this structure. NEP89 quenched the two films, and PET-MAD relaxed them, and then, with every mass set to 25 u, melted the middle of the stack at 5000 K, held it at 3200 K for 4.5 ps, cooled it to 1400 K in 9 ps and then to 100 K, and relaxed it. r²SCAN in our DFT code at 500 eV (PAW, Γ point, dipole correction) then relaxed it for up to 12 steps, towards 0.12 eV/Å. Atoms tagged 0 stayed where the potentials put them, and those tagged 2 moved as one body. The undoped stacks' and crystalline oxides' values were calculated beforehand in our DFT code, with the same PAW files. A threshold shift is the vacuum step of a blank, which is the same stack with a layer of HfO₂, less this stack's. The learned potential is poor for open 4f shells, so it melted Y in place of Sm, and only the DFT relaxation tells the two apart. There Sm is trivalent, with its 4f electrons held in the core, so their levels are left out of the gap. The blank's layer has as many cations as this one. What HSE06 adds to the blank is taken from a blank with eight. No cell was tested for whether bonds still join the silica to the hafnia.", "check_against_measurements": "At this dose the method failed its check. With La, Al and Y, mean shifts from the blank were 0.165 V off, where predicting no shift gives 0.166, though the three came out in the measured order. From the stack with no layer, which wasn't the check's zero, they were 0.05 V off. The measured values were interpolated or scaled from other doses, and the other elements and quantities are unchecked at this one. No measured shift was compared for Sm.", "limits": "There is no silicon channel, gate metal or fixed charge, and the layer was put at the interface by hand. The potentials have no explicit long-range electrostatics. PET-MAD's energies favour large dipoles more than r²SCAN's do, so it probably exaggerates differences between layers. The slab's free faces can set its gap. The melt's height is fixed by an assumed volume for each oxide, which the added thickness mostly repeats.", "note": "This is one small glass. Its step scatters from glass to glass by 0.6 to 1.2 V, depending on the layer, so only the mean of many is a prediction. A state's shares are as our DFT code divides it among the atoms, and another division would give other shares.", "caution": "Some of these results are doubtful; see the notes after them.", "zero_of_the_shifts": "The blank only adds HfO₂ to HfO₂, which should shift nothing, yet its vacuum step lies 0.21 ± 0.05 V from that of the stack with no layer, for an unknown cause. So the zero of these shifts is unsure by about that much, and those from the blank were mostly more negative than the measured ones.", "threshold_shift_of_all_cells_V": {"mean": -0.344, "standard_error": 0.074, "cells": 128, "mean_from_the_stack_with_no_layer": -0.13}, "r2SCAN": {"vacuum_step_hafnia_less_silica_eV": -1.339, "slab_gap_eV": 3.872, "highest_filled_state_shares": {"O": 0.93, "Si": 0.0, "Hf": 0.05, "Sm": 0.02}, "lowest_empty_state_shares": {"O": 0.41, "Si": 0.0, "Hf": 0.56, "Sm": 0.03}, "threshold_shift_V": -0.299, "largest_force_left_eV_per_angstrom": 0.096, "dopants": {"Sm": {"effective_coordination_number": 5.48, "oxygen_bond_angstrom": 2.371, "share_of_its_oxygens_on_Si": 0.2, "share_of_its_oxygens_on_Hf": 0.85}}, "Si_O_Si_bridges": 45, "oxygens_on_one_Si": 6, "O_O_bonds": 0}, "HSE06_on_that_structure": {"vacuum_step_hafnia_less_silica_eV": -1.43, "slab_gap_eV": 4.939}, "structure_from_the_learned_potentials": {"cell_angstrom": [10.5, 10.5, 28.0], "elements": "O O Si O Si O Si O O O O Si O Si O O Si O O O O O O Si O O O O Si O O O Si Si Si O O Si O O Si O Si O O Si Si O O Si O Si Si O Si Si O O O O O O O O O O O Si O O Si Si O O Hf Hf O O O Hf Hf O O O O Hf Hf O Hf O Hf Hf O O O O O O O Hf Hf O O O O O O O O O Hf Hf O O O Hf Hf O O Hf O Hf O O O O Hf O Hf Hf O Hf Hf O O O O O Hf O Hf O O O Sm O O Sm Sm O O O Sm O", "tags": "0000110011101101010100000011000010000101101100111010111101000110010010101112212211121221222121112122111121111221121212222122211122211222121212211111111111", "positions_angstrom": [[2.664, 7.051, 7.624], [5.564, 3.476, 8.095], [6.219, 0.589, 7.125], [2.446, 10.055, 9.035], [5.423, 2.499, 11.352], [7.174, 10.447, 10.648], [6.163, 3.412, 6.595], [1.375, 8.033, 5.591], [1.862, 9.783, 12.596], [6.652, 6.715, 10.164], [10.39, 8.024, 12.139], [8.824, 4.387, 7.413], [5.854, 2.808, 12.847], [5.402, 8.171, 13.548], [7.292, 1.156, 8.238], [0.492, 5.472, 11.451], [5.41, 6.345, 6.102], [3.967, 6.85, 10.061], [6.736, 7.254, 5.792], [0.275, 9.942, 10.384], [0.376, 8.959, 7.843], [8.032, 5.595, 8.093], [9.531, 3.603, 8.653], [0.558, 3.048, 8.675], [3.46, 4.846, 8.674], [6.916, 9.828, 6.391], [4.833, 0.955, 11.335], [6.715, 2.541, 10.377], [0.179, 8.973, 6.244], [4.008, 6.889, 5.407], [3.392, 2.081, 8.696], [5.607, 4.732, 5.778], [0.997, 3.923, 11.689], [7.649, 8.38, 6.583], [3.836, 6.4, 8.551], [9.908, 4.815, 6.272], [5.872, 1.86, 6.128], [0.426, 9.578, 11.971], [5.21, 6.528, 7.7], [1.249, 7.637, 9.944], [9.383, 1.686, 12.335], [7.77, 8.082, 8.193], [5.301, 7.37, 10.764], [9.242, 6.838, 10.065], [9.162, 8.438, 5.945], [3.307, 0.58, 8.073], [7.921, 6.804, 9.159], [9.926, 0.154, 12.762], [8.999, 1.617, 10.73], [0.934, 4.253, 6.167], [2.194, 3.943, 12.761], [4.21, 3.451, 8.959], [7.614, 1.311, 9.874], [3.362, 9.76, 16.516], [1.127, 9.133, 9.258], [5.755, 10.132, 11.346], [0.987, 2.714, 5.545], [4.42, 3.489, 10.582], [1.383, 4.032, 7.696], [1.86, 5.415, 5.534], [4.829, 0.07, 7.821], [1.135, 3.203, 10.2], [8.524, 1.86, 13.729], [2.594, 0.757, 6.618], [7.766, 3.491, 6.613], [5.93, 9.583, 12.876], [0.278, 0.039, 5.738], [2.464, 6.873, 6.004], [5.15, 8.949, 10.468], [0.528, 1.597, 7.927], [0.114, 6.949, 10.916], [1.073, 1.298, 6.397], [7.565, 7.016, 18.471], [2.351, 7.595, 17.631], [8.865, 5.288, 18.356], [2.384, 8.785, 22.172], [0.914, 8.788, 20.778], [1.856, 1.14, 17.786], [8.885, 8.796, 20.571], [2.386, 1.783, 22.171], [8.832, 8.657, 18.504], [8.452, 8.627, 16.477], [10.057, 7.032, 18.884], [1.239, 0.036, 22.592], [10.176, 4.726, 16.933], [2.385, 5.281, 22.169], [10.302, 3.534, 21.056], [7.405, 3.617, 18.453], [7.639, 5.286, 22.156], [3.683, 7.034, 22.542], [5.048, 7.035, 21.066], [3.563, 2.065, 18.47], [3.682, 0.034, 22.547], [9.463, 1.844, 16.762], [0.677, 9.911, 15.768], [4.014, 8.481, 14.345], [8.885, 1.785, 20.574], [7.659, 5.316, 16.511], [0.917, 5.284, 20.773], [5.046, 0.035, 21.069], [5.854, 4.048, 16.999], [6.576, 0.316, 15.431], [7.495, 0.082, 18.24], [4.666, 0.299, 18.949], [3.631, 8.789, 20.586], [2.825, 3.579, 16.861], [3.61, 1.793, 14.475], [4.748, 3.734, 18.856], [5.053, 1.92, 16.971], [6.161, 8.786, 20.773], [5.049, 3.534, 21.066], [2.794, 3.902, 14.749], [1.993, 3.48, 19.052], [6.163, 1.783, 20.779], [9.907, 3.349, 18.962], [10.304, 7.036, 21.055], [3.721, 7.461, 16.186], [8.936, 7.038, 22.524], [6.492, 0.033, 22.591], [7.638, 8.787, 22.158], [8.889, 5.287, 20.571], [6.945, 7.204, 16.474], [1.238, 3.535, 22.593], [8.934, 0.038, 22.534], [3.635, 1.782, 20.585], [5.47, 8.426, 17.066], [1.561, 9.634, 17.486], [4.869, 3.952, 15.201], [7.64, 1.784, 22.162], [10.3, 0.038, 21.059], [3.683, 3.531, 22.542], [5.651, 10.409, 17.241], [8.404, 1.943, 18.521], [6.163, 5.286, 20.772], [6.494, 3.539, 22.587], [1.241, 7.033, 22.587], [4.971, 5.963, 17.124], [8.933, 3.537, 22.527], [0.853, 2.985, 17.353], [3.635, 5.281, 20.586], [5.632, 2.101, 14.684], [0.917, 1.786, 20.777], [6.494, 7.037, 22.586], [2.86, 5.876, 15.317], [2.623, 10.379, 14.471], [10.298, 3.044, 12.435], [7.146, 2.962, 15.775], [9.135, 3.63, 15.185], [8.873, 0.111, 15.29], [10.326, 10.054, 18.719], [5.22, 7.1, 12.344], [0.885, 3.121, 15.268], [2.967, 5.267, 18.4], [6.442, 7.516, 14.577]]}, "structure_after_r2SCAN": {"cell_angstrom": [10.5, 10.5, 28.0], "elements": "O O Si O Si O Si O O O O Si O Si O O Si O O O O O O Si O O O O Si O O O Si Si Si O O Si O O Si O Si O O Si Si O O Si O Si Si O Si Si O O O O O O O O O O O Si O O Si Si O O Hf Hf O O O Hf Hf O O O O Hf Hf O Hf O Hf Hf O O O O O O O Hf Hf O O O O O O O O O Hf Hf O O O Hf Hf O O Hf O Hf O O O O Hf O Hf Hf O Hf Hf O O O O O Hf O Hf O O O Sm O O Sm Sm O O O Sm O", "tags": "0000110011101101010100000011000010000101101100111010111101000110010010101112212211121221222121112122111121111221121212222122211122211222121212211111111111", "positions_angstrom": [[2.664, 7.051, 7.624], [5.564, 3.476, 8.095], [6.219, 0.589, 7.125], [2.446, 10.055, 9.035], [5.506, 2.56, 11.306], [7.288, 10.502, 10.641], [6.163, 3.412, 6.595], [1.375, 8.033, 5.591], [1.904, 9.797, 12.388], [6.626, 6.694, 10.132], [10.347, 8.101, 12.109], [8.824, 4.387, 7.413], [5.939, 2.982, 12.763], [5.394, 8.234, 13.458], [7.292, 1.156, 8.238], [0.479, 5.535, 11.403], [5.41, 6.345, 6.102], [3.942, 6.928, 10.03], [6.736, 7.254, 5.792], [0.202, 9.975, 10.308], [0.376, 8.959, 7.843], [8.032, 5.595, 8.093], [9.531, 3.603, 8.653], [0.558, 3.048, 8.675], [3.46, 4.846, 8.674], [6.916, 9.828, 6.391], [4.948, 1.003, 11.322], [6.791, 2.592, 10.326], [0.179, 8.973, 6.244], [4.008, 6.889, 5.407], [3.392, 2.081, 8.696], [5.607, 4.732, 5.778], [1.025, 4.007, 11.634], [7.649, 8.38, 6.583], [3.836, 6.4, 8.551], [9.908, 4.815, 6.272], [5.872, 1.86, 6.128], [0.421, 9.637, 11.889], [5.21, 6.528, 7.7], [1.239, 7.677, 9.939], [9.418, 1.781, 12.237], [7.77, 8.082, 8.193], [5.301, 7.421, 10.704], [9.214, 6.876, 10.068], [9.162, 8.438, 5.945], [3.307, 0.58, 8.073], [7.907, 6.803, 9.151], [10.014, 0.28, 12.704], [9.092, 1.694, 10.63], [0.934, 4.253, 6.167], [2.241, 4.073, 12.666], [4.21, 3.451, 8.959], [7.685, 1.357, 9.833], [3.371, 9.926, 16.364], [1.118, 9.159, 9.245], [5.856, 10.168, 11.289], [0.987, 2.714, 5.545], [4.449, 3.505, 10.563], [1.383, 4.032, 7.696], [1.86, 5.415, 5.534], [4.829, 0.07, 7.821], [1.162, 3.23, 10.181], [8.465, 1.963, 13.546], [2.594, 0.757, 6.618], [7.766, 3.491, 6.613], [6.028, 9.593, 12.797], [0.278, 0.039, 5.738], [2.464, 6.873, 6.004], [5.248, 9.001, 10.384], [0.528, 1.597, 7.927], [0.09, 7.013, 10.897], [1.073, 1.298, 6.397], [7.564, 7.183, 18.357], [2.337, 7.827, 17.484], [8.904, 5.468, 18.177], [2.352, 8.979, 21.978], [0.882, 8.982, 20.584], [1.859, 1.285, 17.604], [8.853, 8.99, 20.377], [2.354, 1.977, 21.977], [8.803, 8.839, 18.321], [8.41, 8.73, 16.319], [10.062, 7.226, 18.69], [1.207, 0.23, 22.398], [10.264, 4.932, 16.783], [2.353, 5.475, 21.975], [10.27, 3.728, 20.862], [7.394, 3.829, 18.346], [7.607, 5.481, 21.962], [3.651, 7.228, 22.347], [5.016, 7.23, 20.872], [3.541, 2.241, 18.292], [3.65, 0.228, 22.352], [9.496, 2.019, 16.62], [0.664, 10.024, 15.643], [4.003, 8.607, 14.21], [8.853, 1.98, 20.38], [7.71, 5.464, 16.373], [0.885, 5.478, 20.579], [5.014, 0.229, 20.874], [5.866, 4.212, 16.894], [6.473, 0.446, 15.248], [7.491, 0.271, 18.007], [4.644, 0.475, 18.78], [3.599, 8.983, 20.392], [2.827, 3.661, 16.705], [3.65, 2.022, 14.314], [4.726, 3.907, 18.684], [5.046, 2.094, 16.813], [6.129, 8.981, 20.578], [5.017, 3.728, 20.871], [2.85, 4.06, 14.653], [1.939, 3.617, 18.877], [6.131, 1.978, 20.585], [9.881, 3.533, 18.772], [10.272, 7.23, 20.86], [3.738, 7.675, 16.064], [8.904, 7.233, 22.33], [6.46, 0.227, 22.396], [7.606, 8.981, 21.963], [8.857, 5.482, 20.377], [6.898, 7.311, 16.397], [1.206, 3.73, 22.398], [8.902, 0.232, 22.34], [3.603, 1.976, 20.391], [5.456, 8.595, 16.959], [1.546, 9.79, 17.358], [4.927, 4.146, 15.081], [7.608, 1.978, 21.967], [10.268, 0.232, 20.864], [3.651, 3.725, 22.347], [5.6, 10.575, 17.07], [8.368, 2.147, 18.324], [6.131, 5.481, 20.577], [6.462, 3.733, 22.393], [1.209, 7.227, 22.393], [5.028, 6.15, 16.981], [8.901, 3.731, 22.333], [0.829, 3.101, 17.184], [3.603, 5.476, 20.391], [5.67, 2.275, 14.584], [0.885, 1.981, 20.582], [6.462, 7.231, 22.391], [2.857, 6.015, 15.336], [2.578, 10.593, 14.304], [10.32, 3.145, 12.396], [7.198, 3.063, 15.717], [9.156, 3.883, 14.944], [8.844, 0.25, 15.176], [10.303, 10.233, 18.542], [5.182, 7.156, 12.275], [0.912, 3.26, 15.106], [2.85, 5.485, 18.169], [6.389, 7.549, 14.498]]}, "notes_on_the_results": {"known_limit": "Where our DFT code holds a lanthanide's 4f shell in the core, it uses pslibrary's PAW files with an added f projector. That projector was set by agreement with VASP, so a repeat in VASP isn't wholly independent. "}, "run_times": ["melt and quench of 2 cells with the learned potential PET-MAD, 64 runs (154 atoms): 2,962 to 6,970 s each on 4 vCPUs (AMD EPYC).", "r²SCAN relaxation in our DFT code, 128 runs (154 atoms): 125 to 928 s each on 16 vCPUs (AMD EPYC, Intel Xeon).", "HSE06 single point in our DFT code, 4 runs (154 atoms): 391 to 704 s each on 16 vCPUs (AMD EPYC, Intel Xeon)."]}